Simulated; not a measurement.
{"material": "CoAl(110) on BN(0001) (layered boron nitride structure)", "family": "metal films on covalent crystals", "design": {"metal": "CoAl(110)", "substrate": "hBN(0001)"}, "interface": "CoAl(110) on BN(0001) (layered boron nitride structure)", "metal_structure": "caesium chloride", "model": "A clean film on a clean face, at 0 K. It is strained to a common cell with at least six of its atoms to a layer, and never to a smaller one or a multiple of that, even where the two lattices match, so it usually meets the face at many different sites. The work of adhesion is the work to part them, or twice the metal's surface energy if that is less. The contact angle follows from it by the Young–Dupré equation.", "method": "r²SCAN+rVV10 with PAW at 450 eV, in the DFT code. The learned potential PET-MAD searched for the face's reconstruction and the film's placing, and DFT relaxed the lowest that it found, with the ceramic's lower half held and the film's outer layers rigid. There is no dipole correction. Each material's crystal and surface energy, and an insulator's band edges, were calculated once beforehand, and aren't among this design's timed runs.", "check_against_measurements": {"summary": "This method failed its check. The work of adhesion was compared with published wetting, mostly read at second hand. Nearly all is of liquid drops, whose works were divided by 0.78, the median ratio of the liquids' measured tensions to the calculated surface energies. On 27 pairs, changes were 0.65 J/m² off, where 0.45 was allowed and predicting none gives 0.61, and the values were 0.7 J/m² too high on average, perhaps because the measured faces were oxidised. Changes of metal on one crystal were 0.44 off, against 0.70, and changes of crystal 0.92, against 0.36. The angle was not scored, and the height and the barrier are unchecked. Only six of the listed crystals were compared, and no film of Sb, Bi or a compound.", "properties": {}}, "warnings": ["The film is perfectly ordered, and none of its elements is let gather at a face. Its contact angle is only formal."], "work_of_adhesion_J_per_m2": 0.35, "work_to_part_J_per_m2": 0.35, "work_to_part_before_sides_relax_J_per_m2": 0.38, "work_to_part_by_PET_MAD_J_per_m2": 0.04, "given_back_as_sides_relax_J_per_m2": {"film": 0.0, "ceramic": 0.03}, "contact_angle_degrees": 150, "metal_surface_energy_J_per_m2": 2.67, "ceramic_surface_energy_mean_of_both_faces_J_per_m2": 0.2, "first_layer_above_highest_ceramic_atom_angstrom": 3.74, "first_layer_to_nearest_ceramic_atom": {"Al–B": {"least_angstrom": 3.69, "mean_angstrom": 3.77, "film_atoms": 5, "film_atoms_near_the_least": 5, "near_means_within_angstrom": 0.35}, "Al–N": {"least_angstrom": 3.65, "mean_angstrom": 3.76, "film_atoms": 5, "film_atoms_near_the_least": 5, "near_means_within_angstrom": 0.35}, "Co–B": {"least_angstrom": 3.87, "mean_angstrom": 3.96, "film_atoms": 5, "film_atoms_near_the_least": 5, "near_means_within_angstrom": 0.35}, "Co–N": {"least_angstrom": 3.88, "mean_angstrom": 3.98, "film_atoms": 5, "film_atoms_near_the_least": 5, "near_means_within_angstrom": 0.35}}, "in_the_top_angstrom_of_a_cell_of_the_bare_face": "1 N and 1 B", "area_angstrom2": 54.1, "film_principal_strains": [0.0286, -0.0624], "angle_as_laid_between_film_shortest_in_plane_bond_and_face_shortest_repeat_degrees": 15.3, "k_mesh": [4, 3, 1], "electron_barrier_with_HSE06_edges_eV": 3.74, "ceramic_HSE06_gap_on_its_mesh_eV": 5.73, "barrier_range_over_the_middle_atoms_eV": 0.07, "barrier_definition": "The bulk's HSE06 conduction edge, lined up on the electrostatic potential at the slab's middle atoms, less the slab's r²SCAN+rVV10 Fermi level. The range is the span of those atoms' line-ups. That span is between single sites of a thin, relaxed slab, and isn't the mean's error. In 173 test designs the innermost atoms alone moved the mean by at most about 0.25 eV.", "bulk_HSE06_and_r2SCAN_edges_seconds_on_16_CPUs": 17, "crystals": ["CoAl is indexed in Pm-3m, with a = 2.818 Å, as DFT relaxed it. It started from the Materials Project's entry mp-284, which PET-MAD relaxed first."], "structure_relaxed_by_PET_MAD": {"cell_angstrom": [[-1.25, 6.497, 0.0], [-7.502, -4.331, 0.0], [0.0, 0.0, 31.777]], "elements": ["B", "B", "B", "B", "B", "B", "B", "B", "B", "B", "N", "N", "N", "N", "N", "N", "N", "N", "N", "N", "B", "B", "B", "B", "B", "B", "B", "B", "B", "B", "N", "N", "N", "N", "N", "N", "N", "N", "N", "N", "B", "B", "B", "B", "B", "B", "B", "B", "B", "B", "N", "N", "N", "N", "N", "N", "N", "N", "N", "N", "B", "B", "B", "B", "B", "B", "B", "B", "B", "B", "N", "N", "N", "N", "N", "N", "N", "N", "N", "N", "Al", "Al", "Al", "Al", "Al", "Co", "Co", "Co", "Co", "Co", "Al", "Al", "Al", "Al", "Al", "Co", "Co", "Co", "Co", "Co", "Al", "Al", "Al", "Al", "Al", "Co", "Co", "Co", "Co", "Co", "Al", "Al", "Al", "Al", "Al", "Co", "Co", "Co", "Co", "Co"], "positions_angstrom": [[-4.991, -1.439, 5.502], [-6.241, 0.726, 5.502], [-3.741, 5.057, 5.502], [-3.741, 0.726, 5.502], [-4.991, 2.892, 5.502], [-1.24, 0.726, 5.502], [-2.49, 2.892, 5.502], [-7.491, 2.892, 5.502], [-7.491, -1.439, 5.502], [-1.24, 5.057, 5.502], [-6.241, -0.718, 5.5], [-7.491, 1.448, 5.5], [-3.741, -0.718, 5.5], [-4.991, 1.448, 5.5], [-6.241, 3.614, 5.5], [-2.49, 1.448, 5.5], [-3.741, 3.614, 5.5], [-7.491, -2.883, 5.5], [-1.24, 3.614, 5.5], [-2.49, 5.779, 5.5], [-6.251, -0.722, 8.813], [-7.502, 1.444, 8.813], [-3.751, -0.722, 8.813], [-5.001, 1.444, 8.813], [-5.001, -2.887, 8.813], [-2.5, 1.444, 8.813], [-3.751, 3.609, 8.813], [-7.502, -2.887, 8.813], [-1.25, 3.609, 8.813], [-1.25, -0.722, 8.813], [-5.001, -1.444, 8.813], [-6.251, 0.722, 8.813], [-2.5, -1.444, 8.813], [-3.751, 0.722, 8.813], [-5.001, 2.887, 8.813], [-1.25, 0.722, 8.813], [-2.5, 2.887, 8.813], [-6.251, -3.609, 8.813], [-7.502, -1.444, 8.813], [-1.25, 5.053, 8.813], [-5.057, -1.415, 12.507], [-6.307, 0.751, 12.501], [-2.556, -1.415, 12.509], [-3.806, 0.751, 12.508], [-5.057, 2.916, 12.508], [-1.306, 0.751, 12.507], [-2.556, 2.916, 12.506], [-6.307, -3.58, 12.504], [-7.557, -1.415, 12.499], [-1.306, 5.082, 12.501], [-6.307, -0.693, 12.499], [-7.558, 1.473, 12.5], [-3.807, -0.693, 12.508], [-5.057, 1.473, 12.504], [-5.057, -2.858, 12.507], [-2.557, 1.473, 12.507], [-3.807, 3.638, 12.509], [-7.558, -2.858, 12.501], [-1.306, 3.638, 12.498], [-1.306, -0.693, 12.505], [-6.449, -0.614, 15.996], [-7.699, 1.551, 16.0], [-3.948, -0.615, 15.991], [-5.199, 1.551, 15.985], [-6.449, 3.717, 15.984], [-2.698, 1.551, 16.002], [-3.948, 3.716, 15.996], [-7.699, -2.78, 16.0], [-1.448, 3.717, 16.007], [-2.698, 5.882, 15.996], [-5.199, -1.336, 15.977], [-6.449, 0.83, 15.983], [-3.949, 5.159, 15.987], [-3.948, 0.829, 15.983], [-5.198, 2.994, 15.976], [-1.448, 0.83, 15.991], [-2.698, 2.994, 16.003], [-7.699, 2.995, 15.994], [-7.699, -1.336, 16.0], [-1.448, 5.161, 15.998], [-10.122, 6.212, 20.146], [-10.87, 1.45, 20.16], [-13.622, -1.582, 20.156], [-12.872, 3.182, 20.153], [-8.122, 4.478, 20.154], [-8.492, 2.096, 20.332], [-10.498, 3.833, 20.332], [-13.245, 0.802, 20.336], [-11.246, -0.932, 20.332], [-15.248, 2.529, 20.332], [-7.505, 1.222, 22.269], [-9.506, 2.954, 22.266], [-12.256, -0.078, 22.269], [-11.506, 4.687, 22.268], [-14.258, 1.654, 22.269], [-9.878, 0.572, 22.295], [-11.881, 2.305, 22.295], [-14.63, -0.727, 22.294], [-13.88, 4.037, 22.295], [-9.13, 5.337, 22.294], [-10.13, 6.202, 24.284], [-10.88, 1.438, 24.284], [-13.631, -1.594, 24.284], [-12.881, 3.17, 24.284], [-8.13, 4.469, 24.284], [-8.505, 2.087, 24.284], [-10.505, 3.82, 24.284], [-13.256, 0.788, 24.284], [-11.255, -0.944, 24.284], [-15.256, 2.52, 24.284], [-7.505, 1.221, 26.277], [-9.505, 2.954, 26.277], [-12.256, -0.078, 26.277], [-11.506, 4.686, 26.277], [-14.256, 1.654, 26.277], [-9.88, 0.571, 26.277], [-11.881, 2.304, 26.277], [-14.631, -0.728, 26.277], [-13.881, 4.036, 26.277], [-9.13, 5.336, 26.277]]}, "structure_relaxed_by_DFT": {"cell_angstrom": [[-1.25, 6.497, 0.0], [-7.502, -4.331, 0.0], [0.0, 0.0, 31.777]], "elements": ["B", "B", "B", "B", "B", "B", "B", "B", "B", "B", "N", "N", "N", "N", "N", "N", "N", "N", "N", "N", "B", "B", "B", "B", "B", "B", "B", "B", "B", "B", "N", "N", "N", "N", "N", "N", "N", "N", "N", "N", "B", "B", "B", "B", "B", "B", "B", "B", "B", "B", "N", "N", "N", "N", "N", "N", "N", "N", "N", "N", "B", "B", "B", "B", "B", "B", "B", "B", "B", "B", "N", "N", "N", "N", "N", "N", "N", "N", "N", "N", "Al", "Al", "Al", "Al", "Al", "Co", "Co", "Co", "Co", "Co", "Al", "Al", "Al", "Al", "Al", "Co", "Co", "Co", "Co", "Co", "Al", "Al", "Al", "Al", "Al", "Co", "Co", "Co", "Co", "Co", "Al", "Al", "Al", "Al", "Al", "Co", "Co", "Co", "Co", "Co"], "positions_angstrom": [[-4.991, -1.439, 5.502], [-6.241, 0.726, 5.502], [-3.741, 5.057, 5.502], [-3.741, 0.726, 5.502], [-4.991, 2.892, 5.502], [-1.24, 0.726, 5.502], [-2.49, 2.892, 5.502], [-7.491, 2.892, 5.502], [-7.491, -1.439, 5.502], [-1.24, 5.057, 5.502], [-6.241, -0.718, 5.5], [-7.491, 1.448, 5.5], [-3.741, -0.718, 5.5], [-4.991, 1.448, 5.5], [-6.241, 3.614, 5.5], [-2.49, 1.448, 5.5], [-3.741, 3.614, 5.5], [-7.491, -2.883, 5.5], [-1.24, 3.614, 5.5], [-2.49, 5.779, 5.5], [-6.251, -0.722, 8.813], [-7.502, 1.444, 8.813], [-3.751, -0.722, 8.813], [-5.001, 1.444, 8.813], [-5.001, -2.887, 8.813], [-2.5, 1.444, 8.813], [-3.751, 3.609, 8.813], [-7.502, -2.887, 8.813], [-1.25, 3.609, 8.813], [-1.25, -0.722, 8.813], [-5.001, -1.444, 8.813], [-6.251, 0.722, 8.813], [-2.5, -1.444, 8.813], [-3.751, 0.722, 8.813], [-5.001, 2.887, 8.813], [-1.25, 0.722, 8.813], [-2.5, 2.887, 8.813], [-6.251, -3.609, 8.813], [-7.502, -1.444, 8.813], [-1.25, 5.053, 8.813], [-5.094, -1.394, 12.294], [-6.344, 0.771, 12.293], [-2.593, -1.394, 12.293], [-3.844, 0.771, 12.293], [-5.094, 2.937, 12.294], [-1.343, 0.771, 12.293], [-2.593, 2.937, 12.293], [-6.344, -3.56, 12.293], [-7.594, -1.394, 12.293], [-1.343, 5.102, 12.293], [-6.344, -0.672, 12.293], [-7.594, 1.493, 12.293], [-3.844, -0.672, 12.294], [-5.094, 1.494, 12.294], [-5.094, -2.838, 12.294], [-2.593, 1.493, 12.293], [-3.844, 3.659, 12.294], [-7.594, -2.838, 12.294], [-1.343, 3.659, 12.293], [-1.343, -0.672, 12.294], [-6.356, -0.667, 15.757], [-7.607, 1.498, 15.755], [-3.857, -0.668, 15.76], [-5.107, 1.498, 15.757], [-6.357, 3.664, 15.749], [-2.605, 1.499, 15.752], [-3.856, 3.663, 15.752], [-7.608, -2.834, 15.746], [-1.356, 3.663, 15.742], [-2.605, 5.83, 15.742], [-5.106, -1.389, 15.75], [-6.357, 0.776, 15.755], [-3.856, 5.108, 15.752], [-3.856, 0.777, 15.765], [-5.107, 2.942, 15.75], [-1.356, 0.776, 15.737], [-2.606, 2.942, 15.742], [-7.607, 2.942, 15.752], [-7.607, -1.39, 15.75], [-1.356, 5.107, 15.743], [-10.134, 6.208, 19.414], [-10.887, 1.441, 19.412], [-13.634, -1.588, 19.411], [-12.884, 3.175, 19.401], [-8.135, 4.477, 19.409], [-8.509, 2.094, 19.61], [-10.51, 3.824, 19.612], [-13.262, 0.794, 19.61], [-11.258, -0.941, 19.613], [-15.26, 2.528, 19.609], [-7.51, 1.226, 21.551], [-9.511, 2.958, 21.551], [-12.262, -0.073, 21.551], [-11.511, 4.69, 21.552], [-14.262, 1.659, 21.551], [-9.886, 0.576, 21.558], [-11.887, 2.309, 21.557], [-14.637, -0.723, 21.557], [-13.886, 4.041, 21.557], [-9.135, 5.341, 21.558], [-10.136, 6.207, 23.575], [-10.886, 1.442, 23.575], [-13.637, -1.589, 23.575], [-12.887, 3.175, 23.575], [-8.136, 4.474, 23.575], [-8.511, 2.092, 23.575], [-10.511, 3.825, 23.575], [-13.262, 0.793, 23.575], [-11.261, -0.94, 23.575], [-15.262, 2.525, 23.575], [-7.511, 1.226, 25.567], [-9.511, 2.958, 25.567], [-12.262, -0.073, 25.567], [-11.511, 4.691, 25.567], [-14.262, 1.659, 25.567], [-9.886, 0.576, 25.567], [-11.886, 2.309, 25.567], [-14.637, -0.723, 25.567], [-13.887, 4.041, 25.567], [-9.136, 5.34, 25.567]]}, "notes_on_the_results": {"warnings": ["The ceramic's top, from which the height is taken, is at its highest N, and 0.38 Å above the bare face's. Of the atoms in its outer 1 Å, 10 of 10 N have risen by 0.35 to 0.38 Å and 10 of 10 B have risen by 0.35 to 0.37 Å."]}, "run_times": ["search of a film's placings with PET-MAD (120 atoms): 133 s on 16 vCPUs (AMD EPYC).", "r²SCAN+rVV10 relaxation of a slab, 5 runs (40 to 120 atoms): 29 to 309 s each on 16 vCPUs (AMD EPYC, Intel Xeon).", "r²SCAN+rVV10 levels of a slab (120 atoms): 58 s on 16 vCPUs (AMD EPYC)."]}